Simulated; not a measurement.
{"material": "amorphous Si₃₆Ge₂₈Se₃₆", "nominal_atomic_percent": {"Ge": 28.0, "Se": 36.0, "Si": 36.0}, "how_its_cells_were_made": "A learned potential (a NEP) cooled 6 melts of about 100 atoms (starting temperature 1200 K) at 0.7 K/ps, under 0.3 GPa, and another, PET-MAD, annealed them. VASP, in r²SCAN+rVV10 without spin, then relaxed each glass's atoms and volume at 0 K. The melts were cooled under a load, which was chosen to bring six trial glasses near their measured densities. So fast a quench leaves more disorder than a real glass has, and the composition may really crystallise or unmix.", "cells": 6, "density": {"method": "The volume that VASP's r²SCAN+rVV10 gave after the learned potential's quench.", "known_error": "It was about 4% under the measured density in 32 chalcogenide glasses and films.", "g_per_cm3": 3.93}, "thermal_conductivity": {"method": "Calculated by the harmonic theory of Allen and Feldman, in r²SCAN+rVV10 without spin, by our plane-wave PAW DFT code. That relaxed each cell's atoms again at its volume, to 0.003 eV/Å, and found its force constants by perturbation theory, at 300 eV and Γ. They were interpolated to 4×4×4 wavevectors, with the long-ranged forces of the Born charges. Those forces are left out in cell 1, where the filled and empty levels at that k-point, which may be a defect's, lie within 0.5 eV, and the levels there are smeared by 0.05 eV. A mode's diffusivity sums its couplings to the others by the heat flux, and we gave that sum's delta function a Gaussian's standard deviation of 0.57 to 0.6 meV, which is four spacings of the lower half of the modes. The modes have Bose–Einstein statistics, and the structure is frozen at every temperature. Anharmonicity, the long free paths of sound waves, any electrons' heat and a film's interfaces are left out.", "known_error": "It usually reads low, and it failed its check on changes. For about 35 chalcogenide glasses and films at room temperature, it gave a median of about 0.75 of the measured value, and 0.6 to 1.15 for eight in ten. Most bulk selenides read about 0.7, as did Ge₂Sb₂Te₅, the best-measured film, while one laboratory's films and two Te-rich glasses mostly read high. It followed the changes among bulk Ge–Ga–Se glasses, but among like tellurides it did worse than assuming none. Other temperatures are unchecked, and many such glasses soften or crystallise below 600 K.", "numerical_tests": "In tests on about ten chalcogenide cells, another k-point moved the value at 300 K by up to 4%, and the recommended 500 eV by about 1% at most. Leaving out the Born charges' forces lowered it by 2 to 6%. VASP's force constants, with our own sum, gave 7% more in one cell. Twice the atoms moved GeSe₂'s by −1 ± 3%.", "at_300_k_w_per_m_k": 0.236, "its_standard_error_over_the_cells": 0.004, "by_cell_at_300_k_w_per_m_k": {"1": 0.242, "2": 0.238, "3": 0.227, "4": 0.225, "5": 0.25, "6": 0.231}, "thermal_diffusivity_at_300_k_mm2_per_s": 0.159, "by_temperature_w_per_m_k": {"100 K": 0.194, "150 K": 0.216, "200 K": 0.226, "250 K": 0.232, "300 K": 0.236, "400 K": 0.239, "500 K": 0.241, "600 K": 0.242}}, "minimum_thermal_conductivity": {"method": "Cahill and Pohl's formula, for comparison, with the speeds of sound from Voigt's averages of VASP's r²SCAN+rVV10 elastic constants. For those a learned potential proposed how the ions follow a strain.", "known_error": "It reads high. For about 35 chalcogenides, the value at 300 K was a median 1.3 times the measured one, and 1.1 to 2.1 for eight in ten. Such cells' Young's moduli average about 14% under the measured ones, so the speeds are probably a little low.", "longitudinal_and_transverse_speeds_km_per_s": [3.9, 2.25], "at_300_k_w_per_m_k": 0.52, "at_high_temperature_w_per_m_k": 0.55}, "thermodynamics": {"method": "Our harmonic sums over the same r²SCAN+rVV10 modes of our DFT code, at constant volume.", "known_error": "They weren't checked against measurements. They leave out anharmonicity, expansion, the glass transition and the configurational entropy.", "heat_capacity_j_per_g_k": {"100 K": 0.228, "150 K": 0.295, "200 K": 0.336, "250 K": 0.361, "300 K": 0.378, "400 K": 0.396, "500 K": 0.405, "600 K": 0.411}, "vibrational_entropy_at_300_k_j_per_k_and_mole_of_atoms": 31.6, "zero_point_energy_mev_per_atom": 40.2}, "vibrations": {"method": "Our sums over the same harmonic r²SCAN+rVV10 modes and Allen–Feldman diffusivities of our DFT code, with the cells pooled. A participation ratio is 1 where all atoms share a mode's energy equally.", "known_error": "They weren't checked against measurements. In four cells of various glasses, VASP's wavenumbers agreed within about 5 cm⁻¹ (root mean square). So small a cell describes the lowest band poorly, and overstates a localised mode's participation ratio.", "columns": ["per cent of the modes", "their mean diffusivity in mm²/s", "per cent of the conductivity at 300 K", "their mean participation ratio at Γ", "per cent of the infrared intensity at Γ, by the Born charges of cells 2, 3, 4, 5 and 6"], "by_wavenumber_per_cm": {"0 to 50": [6.1, 0.517, 22.3, 0.25, 0.9], "50 to 100": [20.2, 0.261, 36.9, 0.37, 3.9], "100 to 150": [17.9, 0.183, 22.5, 0.41, 6.0], "150 to 200": [9.6, 0.12, 7.7, 0.29, 7.3], "200 to 250": [9.5, 0.072, 4.4, 0.22, 9.7], "250 to 300": [7.0, 0.043, 1.9, 0.17, 8.0], "300 to 350": [5.4, 0.022, 0.7, 0.09, 12.3], "350 to 400": [9.4, 0.04, 2.0, 0.11, 26.0], "400 to 450": [8.5, 0.029, 1.3, 0.09, 17.0], "450 to 500": [5.1, 0.016, 0.4, 0.06, 8.0], "500 to 550": [1.3, 0.004, 0.0, 0.04, 1.0]}}, "dielectric_response": {"method": "Perturbation theory in r²SCAN+rVV10 by our DFT code, on one shifted k-point, with the ions' part from the harmonic modes at Γ. One soft mode can dominate that part in a cell, so these are medians over cells 2, 3, 4, 5 and 6.", "known_error": "These weren't checked against measurements, and defect levels in a quenched cell's gap can inflate them. In 99 chalcogenide cells the electronic constant was a median 6% above that of a method in VASP, and the static one 9%. In cells 2, 3, 5 and 6, the program warned that the k-points may be too few for this response.", "electronic_dielectric_constant": 10.6, "static_dielectric_constant": 13.7, "mean_born_charges_e": {"Ge": 0.63, "Se": -1.6, "Si": 1.11}}, "run_times": ["r²SCAN+rVV10 relaxation, perturbation theory and Allen–Feldman sums in our DFT code (100 atoms): 718 s on 16 vCPUs (AMD EPYC).", "r²SCAN+rVV10 relaxation, perturbation theory with a field and Allen–Feldman sums in our DFT code, 5 runs (100 atoms): 629 to 747 s each on 16 vCPUs (AMD EPYC)."]}